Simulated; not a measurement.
{"material": "amorphous SiO₂/largely crystalline HfO₂ with an oxide layer of 75% Ge and 25% Ca", "family": "dipole layers between amorphous silica and largely crystalline hafnia", "design": {"dopant": "Ge", "codopant": "Ca", "share": 25}, "added_cations_1e14_per_cm2": {"Ca": 1.81, "Ge": 5.44}, "method": "Learned potentials made this structure. NEP89 quenched the two films, and PET-MAD relaxed them, and then, with every mass set to 25 u, melted the middle of the stack at 5000 K, held it at 3200 K for 4.5 ps, cooled it to 1400 K in 9 ps and then to 100 K, and relaxed it. r²SCAN at 500 eV (PAW, Γ point, dipole correction) then relaxed it for up to 12 steps, towards 0.12 eV/Å. Atoms tagged 0 stayed where the potentials put them, and those tagged 2 moved as one body. The undoped stacks' and crystalline oxides' values were calculated beforehand in the DFT code, with the same PAW files. A threshold shift is the vacuum step of a blank, which is the same stack with a layer of HfO₂, less this stack's.", "check_against_measurements": "This method missed its check: for six elements, differences between mean shifts were 0.32 V off, where 0.25 was allowed and predicting no change gives 0.44. That supports a large change's direction, and not its size. The other quantities are unchecked. No measured shift was compared for Ca. No measured shift was compared for Ge.", "limits": "There is no silicon channel, gate metal or fixed charge, and the layer was put at the interface by hand. The potentials have no explicit long-range electrostatics. PET-MAD's energies favour large dipoles more than r²SCAN's do, so it probably exaggerates differences between layers. The slab's free faces can set its gap. The melt's height is fixed by an assumed volume for each oxide, which the added thickness mostly repeats.", "note": "This is one small glass. Its step scatters from glass to glass by 0.6 to 1.2 V, depending on the layer, so only the mean of many is a prediction. A state's shares are as the DFT code divides it among the atoms, and another division would give other shares.", "zero_of_the_shifts": "The blank only adds HfO₂ to HfO₂, which should shift nothing, yet its vacuum step lies 0.26 ± 0.05 V from that of the stack with no layer, for an unknown cause. So the zero of these shifts is unsure by about that much, and those from the blank were mostly more negative than the measured ones. This layer's mean shift is negative from the blank and positive from the stack with no layer, so the calculation doesn't show which way it moves a threshold.", "threshold_shift_of_all_cells_V": {"mean": -0.26, "standard_error": 0.087, "cells": 128, "mean_from_the_stack_with_no_layer": 0.005}, "r2SCAN": {"vacuum_step_hafnia_less_silica_eV": -0.573, "slab_gap_eV": 3.895, "highest_filled_state_shares": {"Si": 0.0, "O": 0.96, "Hf": 0.04, "Ca": 0.0, "Ge": 0.0}, "lowest_empty_state_shares": {"Si": 0.08, "O": 0.63, "Hf": 0.04, "Ca": 0.03, "Ge": 0.22}, "threshold_shift_V": -1.033, "largest_force_left_eV_per_angstrom": 0.046, "dopants": {"Ca": {"effective_coordination_number": 5.66, "oxygen_bond_angstrom": 2.427, "share_of_its_oxygens_on_Si": 0.45, "share_of_its_oxygens_on_Hf": 0.27}, "Ge": {"effective_coordination_number": 4.24, "oxygen_bond_angstrom": 1.781, "share_of_its_oxygens_on_Si": 0.41, "share_of_its_oxygens_on_Hf": 0.41}}, "Si_O_Si_bridges": 42, "oxygens_on_one_Si": 12, "O_O_bonds": 0}, "structure_from_the_learned_potentials": {"cell_angstrom": [10.5, 10.5, 29.0], "elements": "Si Si O O Si O O Si O Si Si Si O O O O Si Si O O O O Si O O O O O Si O Si O O O O O Si O Si O Si O O O O O O O O O Si O Si Si Si Si O Si O O O O O Si Si O O O O O O Si O Hf O Hf O O O O O O O O O Hf O Hf Hf O O O O O O Hf Hf O Hf Hf O O O O O O Hf Hf O Hf Hf Hf O O Hf O Hf O O Hf O Hf O O Hf Hf O Hf O O O O O O Hf O O O O Hf O Hf O O O O O Ca O O O Ge Ge O O O O O O O Ge O Ca Ge Ge Ge", "tags": "0110000100011010001011010101101001010110101110000001011100011110110101012221211111212112122112121111211222211121222122222222121122211122112211111111111111111111111111", "positions_angstrom": [[4.136, 7.156, 6.376], [5.624, 2.1, 14.164], [7.889, 2.353, 10.985], [8.192, 3.64, 8.694], [0.783, 10.255, 6.028], [3.46, 0.611, 9.06], [5.888, 6.121, 8.594], [3.961, 8.471, 11.75], [10.328, 5.417, 7.972], [1.398, 2.364, 6.521], [1.23, 7.497, 5.947], [8.128, 2.24, 16.194], [5.459, 7.742, 15.787], [1.045, 3.868, 6.097], [3.32, 5.004, 10.877], [9.166, 0.664, 8.893], [3.33, 0.616, 7.452], [4.938, 7.411, 8.991], [4.79, 8.49, 13.121], [4.761, 0.127, 6.913], [3.441, 2.399, 10.742], [7.512, 3.938, 19.462], [5.347, 4.935, 7.572], [5.64, 0.987, 10.33], [4.253, 4.158, 8.481], [6.934, 2.219, 15.085], [7.31, 9.97, 7.129], [1.289, 6.368, 9.936], [9.327, 8.197, 11.03], [4.71, 5.647, 6.256], [8.751, 3.496, 10.225], [0.608, 2.029, 7.902], [0.932, 1.259, 5.392], [0.755, 0.529, 10.347], [3.703, 7.352, 7.934], [4.641, 7.587, 10.554], [5.804, 9.42, 7.197], [5.645, 3.578, 10.738], [8.311, 5.648, 12.484], [8.168, 1.87, 6.747], [10.491, 1.516, 9.295], [9.794, 10.191, 6.624], [4.453, 1.331, 14.926], [8.572, 7.172, 12.006], [2.614, 7.543, 11.929], [0.265, 6.257, 5.503], [1.03, 7.616, 7.576], [5.348, 8.243, 6.129], [2.071, 10.156, 7.046], [5.714, 8.797, 8.701], [7.937, 3.423, 7.12], [10.234, 2.881, 10.121], [8.584, 0.428, 7.371], [4.026, 0.847, 10.49], [4.137, 3.803, 10.132], [2.126, 6.078, 11.296], [6.418, 3.913, 6.944], [10.377, 4.962, 6.41], [2.784, 7.264, 5.519], [3.636, 10.049, 11.385], [0.215, 8.666, 11.868], [8.869, 4.766, 11.234], [6.747, 5.297, 12.589], [0.256, 6.779, 8.741], [6.326, 2.148, 11.219], [8.702, 9.71, 11.071], [2.973, 2.084, 6.823], [9.58, 7.603, 9.532], [0.846, 8.879, 5.176], [1.326, 5.503, 12.567], [8.918, 4.305, 6.166], [5.647, 5.035, 13.73], [3.54, 0.364, 23.76], [10.16, 7.362, 22.296], [6.026, 2.112, 21.996], [8.53, 5.612, 19.695], [6.023, 5.611, 22.003], [4.621, 7.315, 20.205], [7.393, 0.439, 19.899], [7.862, 6.482, 16.86], [10.176, 9.208, 18.29], [7.507, 1.712, 17.618], [0.774, 9.11, 22.004], [10.073, 5.563, 18.318], [0.772, 5.612, 22.009], [0.679, 7.341, 18.374], [8.663, 3.797, 16.272], [2.247, 2.113, 23.388], [6.005, 0.319, 18.453], [8.788, 3.861, 23.764], [8.749, 2.117, 21.8], [7.349, 9.3, 17.899], [2.041, 2.368, 18.083], [3.502, 2.119, 21.804], [4.479, 1.621, 17.853], [10.159, 3.862, 22.293], [3.467, 2.173, 19.677], [1.544, 2.133, 14.796], [0.734, 3.893, 18.703], [8.479, 2.213, 19.653], [6.024, 9.111, 22.001], [9.892, 0.368, 20.165], [9.916, 3.85, 20.238], [3.5, 9.11, 21.807], [3.538, 3.861, 23.762], [8.746, 5.611, 21.808], [2.246, 5.61, 23.393], [3.396, 8.95, 19.624], [1.712, 0.278, 16.685], [8.587, 9.115, 19.613], [2.245, 9.11, 23.391], [0.688, 0.493, 18.544], [8.788, 0.364, 23.754], [8.787, 7.362, 23.766], [7.494, 9.11, 23.389], [9.865, 7.424, 20.117], [10.162, 0.362, 22.287], [6.347, 3.86, 23.814], [3.497, 5.611, 21.806], [7.496, 2.113, 23.384], [3.537, 7.361, 23.761], [4.912, 0.362, 22.29], [6.349, 0.364, 23.814], [1.097, 3.86, 23.82], [3.5, 5.613, 19.749], [7.494, 5.61, 23.391], [6.354, 5.048, 15.173], [3.083, 1.826, 16.311], [1.099, 0.363, 23.814], [1.097, 7.364, 23.824], [6.346, 7.362, 23.816], [4.655, 5.945, 17.886], [4.731, 0.44, 20.138], [10.059, 2.201, 18.333], [4.909, 3.861, 22.289], [8.748, 9.108, 21.806], [4.622, 3.839, 20.102], [2.232, 0.284, 19.733], [0.774, 2.114, 22.001], [4.909, 7.36, 22.29], [10.193, 1.079, 12.93], [6.236, 7.582, 17.618], [7.382, 7.249, 19.421], [2.138, 3.925, 20.071], [2.866, 8.818, 14.808], [6.096, 1.572, 12.716], [4.401, 6.01, 13.591], [2.603, 4.103, 13.79], [4.882, 9.11, 18.246], [4.959, 3.549, 13.671], [2.28, 8.645, 17.834], [0.238, 0.946, 14.632], [3.411, 5.424, 16.741], [0.488, 9.715, 14.74], [0.618, 7.601, 16.264], [2.121, 7.253, 19.84], [9.371, 1.325, 15.677], [2.107, 5.435, 17.963], [3.378, 3.823, 16.035], [8.912, 5.573, 14.037], [1.668, 9.045, 16.109], [2.93, 6.429, 15.434], [0.853, 7.46, 13.848], [10.25, 10.416, 11.665], [4.206, 7.61, 14.596], [8.026, 5.297, 15.626]]}, "structure_after_r2SCAN": {"cell_angstrom": [10.5, 10.5, 29.0], "elements": "Si Si O O Si O O Si O Si Si Si O O O O Si Si O O O O Si O O O O O Si O Si O O O O O Si O Si O Si O O O O O O O O O Si O Si Si Si Si O Si O O O O O Si Si O O O O O O Si O Hf O Hf O O O O O O O O O Hf O Hf Hf O O O O O O Hf Hf O Hf Hf O O O O O O Hf Hf O Hf Hf Hf O O Hf O Hf O O Hf O Hf O O Hf Hf O Hf O O O O O O Hf O O O O Hf O Hf O O O O O Ca O O O Ge Ge O O O O O O O Ge O Ca Ge Ge Ge", "tags": "0110000100011010001011010101101001010110101110000001011100011110110101012221211111212112122112121111211222211121222122222222121122211122112211111111111111111111111111", "positions_angstrom": [[4.136, 7.156, 6.376], [5.595, 2.074, 14.037], [7.915, 2.392, 10.991], [8.192, 3.64, 8.694], [0.783, 10.255, 6.028], [3.46, 0.611, 9.06], [5.888, 6.121, 8.594], [3.986, 8.494, 11.718], [10.328, 5.417, 7.972], [1.398, 2.364, 6.521], [1.23, 7.497, 5.947], [8.116, 2.271, 16.021], [5.436, 7.716, 15.681], [1.045, 3.868, 6.097], [3.32, 5.009, 10.865], [9.166, 0.664, 8.893], [3.33, 0.616, 7.452], [4.938, 7.411, 8.991], [4.845, 8.494, 13.059], [4.761, 0.127, 6.913], [3.478, 2.407, 10.742], [7.474, 3.995, 19.252], [5.347, 4.935, 7.572], [5.681, 1.036, 10.185], [4.253, 4.158, 8.481], [6.938, 2.225, 14.898], [7.31, 9.97, 7.129], [1.31, 6.389, 9.903], [9.224, 8.189, 10.956], [4.71, 5.647, 6.256], [8.789, 3.51, 10.212], [0.608, 2.029, 7.902], [0.932, 1.259, 5.392], [0.754, 0.478, 10.312], [3.703, 7.352, 7.934], [4.655, 7.571, 10.546], [5.804, 9.42, 7.197], [5.671, 3.599, 10.67], [8.276, 5.666, 12.401], [8.168, 1.87, 6.747], [10.501, 1.498, 9.291], [9.794, 10.191, 6.624], [4.433, 1.295, 14.796], [8.376, 7.186, 11.867], [2.616, 7.591, 11.873], [0.265, 6.257, 5.503], [1.03, 7.616, 7.576], [5.348, 8.243, 6.129], [2.071, 10.156, 7.046], [5.714, 8.797, 8.701], [7.937, 3.423, 7.12], [10.261, 2.868, 10.116], [8.584, 0.428, 7.371], [4.082, 0.867, 10.461], [4.149, 3.816, 10.123], [2.142, 6.117, 11.262], [6.418, 3.913, 6.944], [10.377, 4.962, 6.41], [2.784, 7.264, 5.519], [3.708, 10.076, 11.359], [0.114, 8.606, 11.809], [8.932, 4.802, 11.183], [6.76, 5.174, 12.504], [0.256, 6.779, 8.741], [6.347, 2.165, 11.133], [8.643, 9.713, 10.988], [2.973, 2.084, 6.823], [9.547, 7.585, 9.476], [0.846, 8.879, 5.176], [1.312, 5.533, 12.501], [8.918, 4.305, 6.166], [5.628, 5.005, 13.633], [3.506, 0.418, 23.55], [10.126, 7.416, 22.086], [5.992, 2.167, 21.786], [8.496, 5.665, 19.48], [5.989, 5.666, 21.793], [4.603, 7.358, 19.964], [7.368, 0.487, 19.707], [7.804, 6.47, 16.807], [10.161, 9.26, 18.095], [7.467, 1.766, 17.433], [0.74, 9.164, 21.794], [10.048, 5.608, 18.109], [0.738, 5.667, 21.799], [0.646, 7.377, 18.188], [8.668, 3.82, 16.069], [2.213, 2.167, 23.178], [5.98, 0.37, 18.267], [8.754, 3.915, 23.554], [8.715, 2.172, 21.59], [7.309, 9.331, 17.722], [1.998, 2.398, 17.899], [3.468, 2.174, 21.594], [4.449, 1.668, 17.664], [10.125, 3.916, 22.083], [3.442, 2.223, 19.48], [1.518, 2.145, 14.612], [0.695, 3.939, 18.507], [8.44, 2.277, 19.459], [5.99, 9.165, 21.791], [9.865, 0.431, 19.959], [9.873, 3.91, 20.028], [3.466, 9.164, 21.597], [3.504, 3.916, 23.552], [8.712, 5.665, 21.598], [2.212, 5.665, 23.183], [3.353, 8.989, 19.425], [1.695, 0.292, 16.517], [8.557, 9.168, 19.414], [2.211, 9.165, 23.181], [0.645, 0.558, 18.356], [8.754, 0.419, 23.544], [8.753, 7.416, 23.556], [7.46, 9.165, 23.179], [9.836, 7.47, 19.905], [10.128, 0.417, 22.077], [6.313, 3.915, 23.604], [3.463, 5.665, 21.596], [7.462, 2.167, 23.174], [3.503, 7.415, 23.551], [4.878, 0.417, 22.08], [6.315, 0.418, 23.604], [1.063, 3.915, 23.61], [3.455, 5.65, 19.548], [7.46, 5.665, 23.181], [6.319, 5.044, 15.081], [3.052, 1.838, 16.155], [1.065, 0.417, 23.604], [1.063, 7.418, 23.614], [6.312, 7.417, 23.606], [4.61, 5.945, 17.702], [4.709, 0.51, 19.937], [10.012, 2.258, 18.127], [4.875, 3.916, 22.079], [8.714, 9.162, 21.596], [4.584, 3.886, 19.891], [2.206, 0.316, 19.515], [0.74, 2.168, 21.791], [4.875, 7.414, 22.08], [10.108, 1.083, 12.807], [6.161, 7.616, 17.533], [7.347, 7.318, 19.293], [2.092, 3.969, 19.875], [2.871, 8.825, 14.669], [6.026, 1.53, 12.583], [4.422, 6.012, 13.442], [2.582, 4.059, 13.609], [4.837, 9.184, 18.05], [4.932, 3.527, 13.562], [2.286, 8.626, 17.626], [0.212, 0.96, 14.487], [3.375, 5.431, 16.555], [0.49, 9.739, 14.566], [0.578, 7.632, 16.091], [2.082, 7.296, 19.659], [9.356, 1.331, 15.544], [2.068, 5.465, 17.763], [3.327, 3.828, 15.854], [8.881, 5.685, 13.949], [1.656, 9.066, 15.938], [2.89, 6.413, 15.235], [0.795, 7.425, 13.787], [10.203, 10.368, 11.601], [4.194, 7.6, 14.482], [7.983, 5.338, 15.526]]}, "run_times": ["melt and quench of 2 cells with the learned potential PET-MAD, 64 runs (166 atoms): 2,285 to 4,811 s each on 4 vCPUs (AMD EPYC, Intel Xeon).", "r²SCAN relaxation, 128 runs (166 atoms): 95 to 694 s each on 16 vCPUs (AMD EPYC, Intel Xeon).", "HSE06 single point, 4 runs (166 atoms): 393 to 558 s each on 16 vCPUs (AMD EPYC)."]}